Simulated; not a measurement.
{"formula": "LuBiO3", "space_group": "C2/c", "property": "dielectric response", "method": {"name": "r²SCAN perturbation theory, at 0 K", "program": "dft", "known_error": "In our tests of r²SCAN on salts of Pb or Bi, without spin–orbit coupling, the static permittivity was typically 17% from the measured one and up to 68% (12 crystals), and no electronic permittivity under 10 was compared with a measurement."}, "notes": ["The indices and the reflectance, at normal incidence, hold well below the gap and above the vibrations, and the polarisability is by Clausius and Mossotti's relation. A single permittivity is a mean over directions, and the single index and the reflectance follow from the mean electronic permittivity. The principal indices are listed lowest first, and the birefringence is their spread.", "Tensors have x along a and y in the plane of a and b, and a Born tensor is that of the atom at its site's listed position, with a row for each direction of the field. An element's sites are numbered in the structure's order.", "The listed frequencies are harmonic, at Γ and transverse, with each degenerate set given once. Stability away from Γ wasn't calculated.", "The remaining notes are on the crystal's structure and ground state.", "With spin–orbit coupling a gap in r²SCAN is usually too narrow, so it needn't be nearer the real one than the gap without."], "structure": {"cell": {"a": 10.25, "b": 6.096, "c": 10.459, "beta": 108.45}, "sites": [["Lu", "4c", 0.25, 0.25, 0], ["Lu", "4e", 0, 0.2497, 0.25], ["Bi", "8f", 0.1362, 0.1689, 0.6347], ["O", "8f", 0.0774, 0.1713, 0.0792], ["O", "8f", 0.1489, 0.0356, 0.8274], ["O", "8f", 0.1673, 0.4593, 0.368]], "relaxed_in": "r²SCAN", "starting_structure": "a calculated one from the Alexandria database"}, "values": {"static_permittivity": 25.8, "electronic_permittivity": 4.64, "ionic_permittivity": 21.1, "refractive_index": 2.15, "principal_refractive_indices": [2.093, 2.171, 2.197], "birefringence": 0.104, "reflectance_below_the_gap": 0.134, "electronic_polarisability_Å3_per_formula_unit": 10.1, "static_permittivity_tensor": [[39.6, 0, -5.7], [0, 13.8, 0], [-5.7, 0, 23.8]], "electronic_permittivity_tensor": [[4.75, 0, 0.05], [0, 4.38, 0], [0.05, 0, 4.79]], "born_charges_e": [{"site": "Lu1", "mean": 3.94, "tensor": [[3.34, 0.88, -0.53], [0.97, 3.97, -0.17], [-0.01, 0.3, 4.52]]}, {"site": "Lu2", "mean": 3.76, "tensor": [[4.34, 0, 0.51], [0, 3.53, 0], [-0.15, 0, 3.42]]}, {"site": "Bi", "mean": 3.63, "tensor": [[3.78, 0.45, 0.17], [0.45, 3.13, 0.1], [0.17, 0.22, 3.97]]}, {"site": "O1", "mean": -2.51, "tensor": [[-2.57, 0.33, 0.02], [-0.08, -2.24, 0.15], [0.05, 0.44, -2.72]]}, {"site": "O2", "mean": -2.49, "tensor": [[-1.95, -0.44, 0.14], [-0.23, -2.21, -0.22], [0.14, -0.03, -3.31]]}, {"site": "O3", "mean": -2.48, "tensor": [[-3.1, 0.11, -0.31], [-0.31, -2.43, -0.44], [-0.28, -0.57, -1.91]]}], "infrared_active_frequencies_cm-1": [42, 56, 64, 68, 89, 113, 134, 138, 150, 158, 170, 174, 176, 186, 209, 231, 233, 310, 352, 371, 371, 397, 413, 421, 445, 448, 509, 532, 539, 601], "permittivity_that_each_adds": [8.71, 0.26, 1.41, 0.23, 0.22, 0.37, 0.02, 0.12, 0.28, 0.38, 0.22, 1.06, 0.03, 0.04, 0.54, 2.68, 0.02, 1.07, 1.15, 0.93, 0.04, 0.25, 0.41, 0.34, 0.05, 0.07, 0.07, 0.1, 0.01, 0.0], "other_optical_frequencies_cm-1": [45, 49, 85, 86, 96, 111, 114, 137, 154, 173, 215, 245, 248, 303, 353, 378, 390, 420, 421, 443, 466, 468, 489, 527, 531, 626, 635], "highest_polar_longitudinal_frequency_cm-1": 605}, "ground_state": {"method": "r²SCAN", "program": "dft", "energy_above_hull_meV_per_atom": 31, "magnetic_order": "none"}, "notes_on_the_results": {"notes": ["Of the 21.1 that the ions add to the mean permittivity, 8.71 comes from the vibration at 42 cm⁻¹ (kinetic energy 45% O, 30% Lu and 24% Bi) and 2.68 from that at 231 cm⁻¹ (86% O). The polar vibrations' mean frequency, weighted by what each adds and taken over inverse squares, is 61 cm⁻¹.", "The lowest optical vibration's kinetic energy is 45% O, 30% Lu and 24% Bi, and the highest one's 100% O.", "The structure's symmetry forbids piezoelectricity.", "The remaining notes are on the crystal's structure and ground state.", "The crystal's relaxation began in space group Cc with 20 atoms in the primitive cell, and ended within 0.03 Å of the higher symmetry of space group C2/c.", "Without spin–orbit coupling, a wide gap in r²SCAN of an oxide of Bi is typically within about 10% of the measured edge of absorption."]}, "run_times": {"this_property": ["r²SCAN DFPT Γ-point phonons, permittivity and Born charges with their ground state (20 atoms, 32 k-points, further k-points of its own for the field's response): 71 s on 16 vCPUs (AMD EPYC).", "r²SCAN DFPT Γ-point phonons with their ground state (20 atoms, 108 k-points): 2.6 min on 16 vCPUs (AMD EPYC).", "Together these used 61 vCPU-minutes."]}}